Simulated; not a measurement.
{"formula": "HfTiPd2Cu2In2", "space_group": "P-4m2", "property": "plasma frequency and Fermi velocity", "method": {"name": "r²SCAN", "program": "The DFT code and BoltzTraP2 26.3.1", "known_error": "In our tests on 28 metals, its plasma frequencies missed the measured ones by 13% in the median and were mostly too high, most of all in the magnets Fe and FeSn, at 1.7 and 2.6 times the measured."}, "notes": ["BoltzTraP2 interpolated the bands from 366 irreducible k-points. The sums over the Fermi surface are at 300 K, without spin–orbit coupling. The plasma frequency is Drude's, unscreened. All electrons are taken to have one mean free path λ, which isn't calculated. Correlations that make electrons heavier are left out."], "structure": {"cell": {"a": 4.502, "c": 6.425}, "sites": [["Hf", "1a", 0, 0, 0], ["Ti", "1c", 0.5, 0.5, 0.5], ["Pd", "2g", 0, 0.5, 0.2564], ["Cu", "2g", 0, 0.5, 0.7398], ["In", "1b", 0.5, 0.5, 0], ["In", "1d", 0, 0, 0.5]], "relaxed_in": "r²SCAN", "starting_structure": "a calculated one from the Open Quantum Materials Database"}, "values": {"plasma_frequency_eV": 3.62, "rms_fermi_velocity_1e5_m_per_s": 4.42, "resistivity_times_mean_free_path_1e-16_ohm_m2": 17.5, "lowest_plasma_frequency_eV": 3.5, "highest_plasma_frequency_eV": 3.67, "resistivity_times_mean_free_path_along_best_axis_1e-16_ohm_m2": 16.9, "resistivity_times_mean_free_path_along_worst_axis_1e-16_ohm_m2": 18.8}, "ground_state": {"method": "r²SCAN", "program": "dft", "energy_above_hull_meV_per_atom": 21, "magnetic_order": "none"}, "notes_on_the_results": {"notes": ["The plasma frequency is 3.67 eV in the ab plane and 3.50 along c, with a root mean square of 3.62. On their own k-mesh, these sums have 0.42 states per eV and atom at the Fermi level.", "The resistivity times λ is 16.9 × 10⁻¹⁶ Ω m² in the ab plane and 18.8 along c, with a harmonic mean of 17.5."]}, "run_times": {"this_property": ["r²SCAN single point with band energies, 2 runs (8 atoms, 360 k-points): 26 s (bands at 63 k-points) and 36 s (bands at 165 k-points) on 4 vCPUs (AMD EPYC).", "r²SCAN single point with band energies, 3 runs (8 atoms, 360 k-points): from 20 s (bands at 366 k-points) to 25 s (bands at 320 k-points) on 16 vCPUs (AMD EPYC), summing to 67 s.", "BoltzTraP2, band interpolation and Boltzmann transport, 3 runs (8 atoms, 6 bands): from 4 s (366 irreducible k-points) to 5 s (165 irreducible k-points) on 4 vCPUs (Intel Xeon), summing to 14 s.", "Together these used 23 vCPU-minutes."]}}